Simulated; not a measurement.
{"formula": "Ag3PbBr2F6", "space_group": "C2/m", "property": "electric field gradients and quadrupole couplings", "method": {"name": "r²SCAN", "program": "dft", "known_error": "In our tests on 74 crystals, none a known magnet or with a U, 83 quadrupole couplings lay typically 10% from the measured ones, but small ones can be far off, and in four salts with nearly degenerate d orbitals Fe's Mössbauer splittings were mostly 1.6 to 3 times too large."}, "notes": ["The gradients are for atoms at rest. Vzz is the tensor's principal value of largest size. A coupling is the size of eQVzz/h, for the isotope's tabulated quadrupole moment Q (Stone, IAEA, INDC(NDS)-0833, 2021). A site's number counts its element's sites in the structure's order.", "Spin–orbit coupling is left out, which can move the gradients at and beside Pb. In our tests it moved some heavy elements' by next to nothing, and Bi's in Bi₂Se₃ by over half.", "We haven't compared a gradient at Pb with measurement, so the known error doesn't cover it.", "The gradients are those of the magnetic state, whose order, uneven filling of the orbitals or slight distortion can give a site a gradient or an asymmetry that the structure's symmetry forbids. Where it makes a site's atoms differ, the largest is given. An NQR line leaves out the hyperfine field of that order, which would split it.", "The remaining notes are on the crystal's structure and ground state.", "Without a U, r²SCAN can turn an insulating oxide or halide with moments into a metal.", "r²SCAN can give a metal moments that are too large, or that the real one lacks, and can choose the wrong order."], "caution": "Some of these results are doubtful; see the notes after them.", "structure": {"cell": {"a": 13.27, "b": 6.758, "c": 4.954, "beta": 92.18}, "sites": [["Ag", "2a", 0, 0, 0], ["Ag", "4f", 0.25, 0.25, 0.5], ["Pb", "2d", 0, 0.5, 0.5], ["Br", "4i", 0.1856, 0, 0.8487], ["F", "4i", 0.3612, 0, 0.2893], ["F", "8j", 0.063, 0.2745, 0.2691]], "relaxed_in": "r²SCAN", "starting_structure": "a calculated one from the Alexandria database"}, "values": {"sites": {"Ag1": {"Vzz_1e21_V_per_m2": 6.82, "asymmetry": 0.1}, "Ag2": {"Vzz_1e21_V_per_m2": 4.53, "asymmetry": 0.99}, "Pb": {"Vzz_1e21_V_per_m2": 11.6, "asymmetry": 0.41}, "Br": {"Vzz_1e21_V_per_m2": 26.2, "asymmetry": 0.53, "Vzz_axis": "at 45° to its shortest bond (to Ag)", "isotope": "79Br", "quadrupole_coupling_size_MHz": 196, "highest_NQR_line_MHz": 102}, "F1": {"Vzz_1e21_V_per_m2": 12.2, "asymmetry": 0.01}, "F2": {"Vzz_1e21_V_per_m2": 13.3, "asymmetry": 0.36}}}, "ground_state": {"method": "r²SCAN", "program": "dft", "energy_above_hull_meV_per_atom": 24, "magnetic_order": "ferromagnetic"}, "notes_on_the_results": {"notes": ["By Löwdin's projections, Br's p orbital along the axis of Vzz holds 1.67 electrons, and the two across it 1.85 each on average. These counts move charge from anions to cations, so they compare only between sites with like neighbours, and to about 0.03 electron. In our tests an imbalance of under 0.2 electron followed the gradient poorly.", "At Ag1, Ag2, Pb, F1 and F2, a coarser mesh of k-points may change the gradient by up to a quarter, or by 0.04 × 10²¹ V/m² where it is small.", "Where the asymmetry is near 1, Vzz's sign and axis say little.", "The remaining notes are on the crystal's structure and ground state.", "The ground state's Fermi level lies about 0.5 eV below a gap of about 0.7 eV, with 1 hole between them for every 12 atoms."]}, "run_times": {"this_property": ["r²SCAN single point with electric field gradients, 2 runs (12 atoms, spin-polarised): 58 s (896 k-points) and 86 s (384 k-points) on 16 vCPUs.", "r²SCAN single point (12 atoms, 480 k-points, spin-polarised): 99 s on 16 vCPUs (Intel Xeon).", "Together these used 65 vCPU-minutes."]}}